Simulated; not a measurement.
{"formula": "CsWF6", "space_group": "C2/c", "property": "refractive index and optical absorption", "method": {"name": "r²SCAN+U by independent particles, moved to HSE06's gap, without excitons, local fields, phonons or spin–orbit coupling", "program": "dft", "known_error": "We have no test on magnets, and in our tests on 54 other crystals with direct gaps over 1.2 eV, it missed the refractive index measured below the gap by 3% on average."}, "notes": ["In a magnet one shift for all transitions is crude, and those within an ion's own shell, which colour many such crystals, are missing. If p, d or f levels of W form a band edge, spin–orbit coupling mixes them, which can brighten a weak or forbidden transition, though not one that parity forbids, and can shrink the spread between polarisations.", "Spin–orbit coupling, which is left out, may change the gap and this spectrum.", "The onsets share the error of HSE06's gap. In our one test on a magnet of a 4d or 5d metal HSE06's gap was about 2 eV wider than the measured one, and in 44 magnetic insulators of 3d metals it missed by 0.7 eV on average.", "Coordinates of k are in the reciprocal axes of the conventional cell.", "The remaining notes are on the crystal's structure and ground state.", "The gap in r²SCAN+U may be too narrow, but a U on Mo or W can also open a gap in a crystal that is really a metal.", "The magnetic orders were compared without spin–orbit coupling, which is strong on W, and can change which is lowest.", "r²SCAN+U can choose the wrong magnetic order, or give one to a crystal that really has none.", "A U can give moments to a compound with one d electron that really has none, as it does the metal SrVO₃, and VO₂, whose ions really pair."], "caution": "The crystal's structure or ground state is in some doubt; see the notes after the results.", "structure": {"cell": {"a": 11.23, "b": 5.055, "c": 10.819, "beta": 99.29}, "sites": [["Cs", "4e", 0, 0.1232, 0.25], ["W", "4c", 0.25, 0.25, 0], ["F", "8f", 0.1096, 0.3923, 0.8976], ["F", "8f", 0.1476, 0.0326, 0.533], ["F", "8f", 0.2151, 0.408, 0.1485]], "relaxed_in": "r²SCAN+U (U = 3 eV on W)", "starting_structure": "a calculated one from the Open Quantum Materials Database"}, "values": {"refractive_index_at_long_wavelengths": 1.54, "electronic_permittivity": 2.38, "refractive_index_at_589_nm": 1.56, "refractive_index_at_589_nm_by_polarisation": {"along b": 1.55, "at 22° from a": 1.57, "at 13° from c": 1.57}, "birefringence_at_long_wavelengths": 0.018, "birefringence_at_589_nm": 0.021, "abbe_number": null, "onset_of_direct_absorption_at_1_per_μm_eV": 6.06, "onset_above_band_gap_eV": 3.92, "onset_of_direct_absorption_at_10_per_μm_eV": 6.36, "direct_absorption_at_589_nm_per_μm": 0, "efficiency_of_an_ideal_solar_cell_0.5_μm_thick_by_direct_absorption_percent": 0.7}, "ground_state": {"method": "r²SCAN+U", "program": "dft", "energy_above_hull_meV_per_atom": 13, "magnetic_order": "ferromagnetic", "kind_of_order_is_decided_in_this_method": false}, "notes_on_the_results": {"notes": ["Every transition is moved up by 0.03 eV, which makes the least direct gap 2.16 eV, as in HSE06. That is also its band gap, to within 0.02 eV.", "The transition across r²SCAN+U's least direct gap, at a point near k = (1, 0.27, 0), is forbidden or nearly so: its Kane energy 2|p|²/m is under 0.01 eV. No transition at that point up to 3.0 eV higher has a mean Kane energy of 1 eV.", "Direct absorption that is under 1 per μm, but can still matter in a thick piece, begins at the least direct gap of 2.16 eV.", "Some polarisation reaches 1 per μm at 6.05 eV, and at 6.33 eV all of them do, a spread of 0.28 eV. The first polarisation lies along b and the last at 9° from c, 90° apart. In between, the strongest absorption falls back to 0.90 per μm, at 6.30 eV.", "Up to 9 eV, the mean ε₂, smoothed by 0.1 eV, has peaks of 3.3 at 6.9 eV and 1.5 at 7.9 eV.", "The mean index rises by 0.0098 from 656 to 486 nm, for an Abbe number of 57.7, which doesn't count, since the crystal absorbs at or near those wavelengths.", "Sunlight (AM1.5G) offers 11.7 mA/cm² above the band gap of 2.14 eV, of which a film 500 nm thick on a mirror, with no reflection at its front, absorbs 0.5. With only the radiative loss of a perfect absorber with that gap, a film's efficiency would be 0.7%.", "The remaining notes are on the crystal's structure and ground state.", "The crystal lies 13 meV per atom above another structure of this formula, one from our own calculations in space group R-3.", "The magnetic order is undecided, since the lowest states are too close to rank with confidence."]}, "run_times": {"this_property": ["HSE06 single point with band energies, 2 runs (16 atoms, 24 k-points, bands at 5 k-points, spin-polarised): 58 to 64 s each on 16 vCPUs (Intel Xeon).", "PBEsol+U single point, 2 runs (16 atoms, 9 k-points, spin-polarised): 7 to 9 s each on 4 vCPUs (Intel Xeon).", "PBEsol+U search for the lowest filling of the orbitals (16 atoms, 9 k-points, spin-polarised, light settings): 1.7 min on 4 vCPUs (Intel Xeon).", "r²SCAN+U single point with independent-particle optics (16 atoms, 144 k-points, 136 bands, k·p interpolation between the k-points, spin-polarised): 2.1 min on 16 vCPUs (Intel Xeon).", "r²SCAN+U single point with independent-particle optics (16 atoms, 144 k-points, 1 k-point for the optics, 36 empty bands, spin-polarised): 81 s on 16 vCPUs (Intel Xeon).", "Together these used 96 vCPU-minutes."]}}